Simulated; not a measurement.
{"formula": "C6H6FN", "space_group": "Pca2_1", "property": "band gap", "method": {"name": "HSE06, without phonons or spin–orbit coupling, but for the values that name the coupling", "program": "dft", "known_error": ""}, "notes": ["Coordinates of k are in the reciprocal axes of the conventional cell."], "structure": {"cell": {"a": 10.421, "b": 5.291, "c": 8.792}, "sites": [["C", "4a", 0.0097, 0.1524, 0], ["C", "4a", 0.0662, 0.3751, 0.9452], ["C", "4a", 0.0738, 0.0015, 0.1047], ["C", "4a", 0.1881, 0.4425, -0.0011], ["C", "4a", 0.1943, 0.0739, 0.1539], ["C", "4a", 0.2527, 0.2932, 0.1039], ["H", "4a", 0.0314, 0.8284, 0.1475], ["H", "4a", 0.0397, 0.6976, 0.8217], ["H", "4a", 0.0901, 0.4898, 0.3289], ["H", "4a", 0.085, 0.9031, 0.4609], ["H", "4a", 0.1544, 0.3501, 0.6475], ["H", "4a", 0.2308, 0.6181, 0.9604], ["N", "4a", 0.0066, 0.5195, 0.8348], ["F", "4a", 0.257, 0.9236, 0.2558]], "relaxed_in": "r²SCAN+rVV10", "starting_structure": "a measured one from the Crystallography Open Database"}, "values": {"band_gap_eV": 3.63, "gap_type": "direct", "valence_top_at": "zone-boundary point k = (0, 0.5, 0)", "conduction_bottom_at": "zone-boundary point k = (0, 0.5, 0)", "least_direct_gap_eV": 3.63, "band_gap_with_spin_orbit_eV": 3.63}, "ground_state": {"method": "r²SCAN+rVV10", "program": "dft", "energy_above_hull_meV_per_atom": 245, "band_gap_eV": 2.84, "magnetic_order": "none"}, "notes_on_the_results": {"notes": ["Spin–orbit coupling doesn't change the gap in r²SCAN on this structure, and so is taken not to change HSE06's.", "The remaining notes are on the crystal's structure and ground state.", "Its volume ends 8% smaller than in the measured structure from which it began. The calculation leaves out thermal and zero-point expansion."]}, "run_times": {"this_property": ["HSE06 single point with band energies (56 atoms, 45 k-points, bands at 7 k-points): 53 s on 32 vCPUs (Intel Xeon).", "r²SCAN single point (56 atoms, 24 k-points): 24 s on 4 vCPUs (Intel Xeon).", "r²SCAN single point (56 atoms, 90 k-points): 19 s on 16 vCPUs (AMD EPYC).", "r²SCAN single point with band energies, 2 runs (56 atoms, 24 k-points): 9 s (bands at 4 k-points) and 19 s (bands at 59 k-points) on 16 vCPUs.", "r²SCAN+SOC single point with band energies (56 atoms, 24 k-points, with a search for the band edges over many further k-points): 2.0 min on 16 vCPUs (Intel Xeon).", "Together these used 75 vCPU-minutes.", "Of these, the runs added for a study of the band edges with spin–orbit coupling (methods run: r²SCAN, r²SCAN+SOC) used 46 vCPU-minutes.", "A calculation may also rest on runs that weren't added for it."]}}